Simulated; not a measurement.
{"formula": "Zn3CoAl8O16", "space_group": "P-4m2", "property": "effective masses", "method": {"name": "r²SCAN+U without spin–orbit coupling or phonons, as the bare bands' conductivity masses, averaged over each edge's carriers at 300 K", "program": "The DFT code and BoltzTraP2 26.3.1"}, "notes": ["A carrier's mass is the harmonic mean over directions.", "The distance to the next band is the least at one k-point, among the states within 0.1 eV of the edge.", "The moments are held in their order, which a real crystal may have lost at 300 K. Another order, even of nearly the same energy, can halve or double a heavy mass.", "Values are capped at 50 mₑ. A heavier mass is only rough, and the interpolation's noise can make it far too light.", "The calculated cell is nearly 4 copies of a smaller one. That folds the bands, so the next band can be the same one, brought from another wavevector.", "These masses can depend strongly on the U, and with the same U two codes differed by a quarter in one of our tests. Real carriers in such a crystal may hop as small polarons, which are left out.", "The remaining notes are on the crystal's structure and ground state.", "In our tests on oxides, the gap in r²SCAN with a U missed measured ones by 0.5 eV on average, and was about as often too wide as too narrow.", "r²SCAN+U can choose the wrong magnetic order, or give one to a crystal that really has none."], "caution": "Some of these results are doubtful; see the notes after them.", "values": {"electron_mass_mₑ": 0.42, "electron_masses_by_direction_mₑ": {"in the ab plane": 0.42, "along c": 0.43}, "electron_density_of_states_mass_mₑ": 0.41, "effective_density_of_conduction_states_at_300_K_per_cm3": 6.5e+18, "distance_to_the_next_conduction_band_of_its_spin_eV": 0.17, "hole_mass_mₑ": 48, "hole_masses_by_direction_mₑ": {"in the ab plane": 37, "along c": "over 50"}, "hole_density_of_states_mass_mₑ": 21, "effective_density_of_valence_states_at_300_K_per_cm3": 2.4e+21, "distance_to_the_next_valence_band_of_its_spin_eV": 0.0}, "structure": {"cell": {"a": 5.718, "c": 8.086}, "sites": [["Zn", "1a", 0, 0, 0], ["Zn", "2g", 0, 0.5, 0.2498], ["Co", "1c", 0.5, 0.5, 0.5], ["Al", "4j", 0.25, 0, 0.3746], ["Al", "4k", 0.2497, 0.5, 0.8753], ["O", "4j", 0.2218, 0, 0.6108], ["O", "4j", 0.2781, 0, 0.1386], ["O", "4k", 0.2206, 0.5, 0.6402], ["O", "4k", 0.2784, 0.5, 0.1109]], "relaxed_in": "r²SCAN+U (U = 2.3 eV on Co)", "starting_structure": "a calculated one from the Alexandria database"}, "ground_state": {"method": "r²SCAN+U", "program": "dft", "energy_above_hull_meV_per_atom": 0, "magnetic_order": "antiferromagnetic"}, "notes_on_the_results": {"notes": ["Holes: 36.6 mₑ in the ab plane and 120 along c, with a harmonic mean of 47.7. Their density-of-states mass, with all bands and valleys, is 21.2 mₑ. At the edge's own wavevector, the next band of its spin lies 0.05 eV lower. Among the states within 0.1 eV of the edge, that vertical distance falls to zero."], "on_the_method": {"known_error": "We have no test on magnets or on bands as narrow as its holes', whose masses depend strongly on the functional and the U, and whose real carriers often hop as small polarons."}}, "run_times": {"this_property": ["r²SCAN+U single point with band energies, 8 runs (56 atoms, 75 k-points, spin-polarised): from 25 s (bands at 1 k-point) to 4.3 min (bands at 160 k-points) on 16 vCPUs (AMD EPYC), summing to 19 min.", "BoltzTraP2, band interpolation and Boltzmann transport (56 atoms, 12 bands, 91 irreducible k-points): 5 s on 4 vCPUs (AMD EPYC).", "Together these used 5.2 vCPU-hours."]}}